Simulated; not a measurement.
{"formula": "Y2Mn3FeGe4", "space_group": "P-4m2", "property": "Bader charges", "method": {"name": "r²SCAN, with Bader's analysis of the density", "program": "our DFT code", "known_error": "In our tests on over 100 crystals, our DFT code's and VASP's mean charges of an element differed by 0.01 e in the median, and by about 0.3 e at most, in perchlorates, where our DFT code's match a calculation with all the electrons."}, "notes": ["Sites are numbered by element in the order of the structure's list, and are given only where an element's atoms differ by 0.05 e or more.", "A Bader charge is not an oxidation state: in a salt it's usually smaller, and in an alloy it also counts how the atoms share the space.", "Our own script averages the atoms' charges, and gives any maximum of the density on a bond between two like atoms of a non-metal or metalloid to those atoms.", "Electrons between the atoms, as in an electride, count as an atom's unless the density has a maximum there.", "The remaining notes are on the crystal's structure and ground state.", "r²SCAN puts the magnetic metals Cr, Fe and Co too low in energy beside many of their compounds, so one that has been made can seem unstable, most of all where that element is among its competing phases.", "r²SCAN can give a metal moments that are too large, or that the real one lacks, and can choose the wrong order."], "values": {"mean_charges_e": {"Y": 1.69, "Mn": 0.4, "Fe": 0.08, "Ge": -1.17}, "charges_of_unlike_sites_e": {"Ge1": -1.07, "Ge2": -1.26}, "mean_basin_volumes_Å3": {"Y": 15.9, "Mn": 13.9, "Fe": 14.4, "Ge": 22.1}}, "structure": {"cell": {"a": 4.03, "c": 10.865}, "sites": [["Y", "2g", 0, 0.5, 0.2551], ["Mn", "1a", 0, 0, 0], ["Mn", "1b", 0.5, 0.5, 0], ["Mn", "1c", 0.5, 0.5, 0.5], ["Fe", "1d", 0, 0, 0.5], ["Ge", "2g", 0, 0.5, 0.6309], ["Ge", "2g", 0, 0.5, 0.8615]], "relaxed_in": "r²SCAN", "starting_structure": "a guess, made by putting other elements into another crystal's structure, and relaxing or resizing it with learned potentials"}, "ground_state": {"method": "r²SCAN", "program": "our DFT code", "energy_above_hull_meV_per_atom": 2, "magnetic_order": "ferrimagnetic"}, "run_times": {"this_property": ["Our DFT code, r²SCAN single point with Bader charges (10 atoms, 486 k-points, spin-polarised): 2.1 min on 4 vCPUs (AMD EPYC)."]}}